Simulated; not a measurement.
{"formula": "LiTi2(AsO4)3", "space_group": "R-3c", "property": "spin–orbit splittings at the band edges", "method": {"name": "r²SCAN with spin–orbit coupling", "program": "dft", "known_error": "In our tests on 11 semiconductors with no atom heavier than tellurium, r²SCAN's split-off energies were typically 5% under the measured ones (in Carrier and Wei, arXiv:cond-mat/0403409), while its gaps are usually too narrow, and its spin splittings have had only one test against measurement (Sakano et al., arXiv:1205.3005)."}, "notes": ["The bands, and so the gap, were made self-consistent with spin–orbit coupling, with no atom moved.", "The crystal has an inversion, which with time reversal keeps every level twofold, so no band's spins are split.", "The remaining notes are on the crystal's structure and ground state.", "The gap in r²SCAN is typically 20 to 30% too narrow, by our tests."], "structure": {"cell": {"a": 8.893, "c": 21.11}, "sites": [["Li", "6b", 0, 0, 0], ["Ti", "12c", 0, 0, 0.1388], ["As", "18e", 0.2918, 0, 0.25], ["O", "36f", 0.0004, 0.1821, 0.3147], ["O", "36f", 0.0213, 0.1779, 0.9236]], "relaxed_in": "r²SCAN", "starting_structure": "a guess, made by putting other elements into another crystal's structure, and relaxing or resizing it with learned potentials"}, "values": {"r²SCAN_gap_without_the_coupling_eV": 2.95, "r²SCAN_gap_with_the_coupling_eV": 2.95, "valence_top_at": "Γ", "conduction_bottom_at": "Γ", "valence_spin_splitting_meV": 0, "valence_spin_splitting_coefficient_α_eV_Å": 0, "conduction_spin_splitting_meV": 0, "conduction_spin_splitting_coefficient_α_eV_Å": 0}, "ground_state": {"method": "r²SCAN", "program": "dft", "energy_above_hull_meV_per_atom": 0, "magnetic_order": "none"}, "notes_on_the_results": {"notes": ["Without the coupling, neither edge is a threefold level that lies clear of the other bands, so no split-off energy is given."]}, "run_times": {"this_property": ["r²SCAN+SOC single point with band energies (36 atoms, 3×3×3 k-mesh, with a search for the band edges over many further k-points): 30 s on 16 vCPUs (Intel Xeon)."]}}